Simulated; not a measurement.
{"formula": "Sc2Fe3Ge", "space_group": "P6_3/mmc", "property": "Bader charges", "method": {"name": "r²SCAN, with Bader's analysis of the density", "program": "our DFT code", "known_error": "In our tests on over 100 crystals, our DFT code's and VASP's mean charges of an element differed by 0.01 e in the median, and by about 0.3 e at most, in perchlorates, where our DFT code's match a calculation with all the electrons."}, "notes": ["A Bader charge is not an oxidation state: in a salt it's usually smaller, and in an alloy it also counts how the atoms share the space.", "Our own script averages the atoms' charges, and gives any maximum of the density on a bond between two like atoms of a non-metal or metalloid to those atoms.", "Electrons between the atoms, as in an electride, count as an atom's unless the density has a maximum there.", "The remaining notes are on the crystal's structure and ground state.", "r²SCAN puts the magnetic metals Cr, Fe and Co too low in energy beside many of their compounds, so one that has been made can seem unstable, most of all where that element is among its competing phases.", "r²SCAN can give a metal moments that are too large, or that the real one lacks, and can choose the wrong order."], "values": {"mean_charges_e": {"Sc": 1.45, "Fe": -0.59, "Ge": -1.15}, "mean_basin_volumes_Å3": {"Sc": 11.1, "Fe": 15.9, "Ge": 19.7}}, "structure": {"cell": {"a": 5.028, "c": 8.197}, "sites": [["Sc", "4f", "1/3", "2/3", 0.0618], ["Fe", "6h", 0.8273, 0.6546, 0.25], ["Ge", "2a", 0, 0, 0]], "relaxed_in": "r²SCAN", "starting_structure": "a calculated one from the Open Quantum Materials Database"}, "ground_state": {"method": "r²SCAN", "program": "our DFT code", "energy_above_hull_meV_per_atom": 44, "magnetic_order": "antiferromagnetic"}, "run_times": {"this_property": ["Our DFT code, r²SCAN single point with Bader charges (12 atoms, 600 k-points, spin-polarised): 31 s on 16 vCPUs (AMD EPYC)."]}}